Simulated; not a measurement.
{"material": "amorphous Al₇₉P₂₁ oxide", "family": "silicate glasses and oxynitrides", "design": {"base": "Al", "second": "P", "second_percent": 21, "third": null, "third_percent": 0, "fourth": null, "fourth_percent": 0, "nitrogen": 0}, "nominal_atomic_percent": {"Al": 29.15, "O": 63.1, "P": 7.75}, "method": "One cell of this glass, which learned potentials quenched from the melt and DFT then relaxed. One cell's values scatter about the glass's. Springs kept the hot anions from pairing. So fast a quench leaves more disorder than a real glass has, and the composition may really crystallise or unmix. VASP then calculated the cells in r²SCAN+rVV10 at one k-point, without spin. A cell counts as relaxed if no force is over 0.15 eV/Å. A learned potential proposes how the ions follow a strain or a field, and directions in which it slides are pinned. That can leave one cell's modulus a fifth too high. The moduli are Voigt's averages, an upper bound. Neighbours are counted within 1.32 times the cation's usual distance to its three nearest anions, and their means are over the cations. The mean bond length averages each kind of bond's median. The formation energy is from the elements' crystals and molecules, whose runs had their own cutoff and k-meshes, with no correction. The electrons' responses are plain r²SCAN's. The spectrum is of independent electrons on a finer mesh, with the empty bands raised by HSE06's shift. Tauc's line is fitted where α is 30,000 to 200,000 per cm, and no gap is given where it ends well below the cells' lowest transitions. The index is at 633 nm, from ε∞ in a finite field, with that spectrum's dispersion.", "check_against_measurements": {"summary": "Against measurements on dense films and bulk glasses of oxides and oxynitrides, this method's mean error, and its root-mean-square error in a change, were: density 1% low and 5% (45 cases); Young's modulus 18% low and 21% (29 cases); index 1% high and 3% (34 cases); dielectric constant κ 3% low and 37% (76 cases); Tauc gap 13% low and 23% (31 cases, and 1 with no value). Over amorphous materials of all sorts, they were 1% high and 2% for 50 bond lengths, and 1% high and 13% for 53 coordination numbers. No formation energy or thermal conductivity was compared.", "properties": {"density": {"bar": "met", "least_change_taken_as_resolved": "12%"}, "Young's modulus": {"bar": "missed, with an error in a change of 21% (23% among films), against a bar of 11% and 64% for predicting no change", "least_change_taken_as_resolved": "26%"}, "refractive index": {"bar": "missed, with an error in a change of 4.1% among films, against a bar of 3.5% and 19% for predicting no change", "least_change_taken_as_resolved": "7%"}, "dielectric constant κ": {"bar": "missed, with an error in a change of 37% (45% among films), against a bar of 15% and 90% for predicting no change", "least_change_taken_as_resolved": "45%"}, "Tauc gap": {"bar": "missed, with an error in a change of 23%, against a bar of 9% and 39% for predicting no change", "least_change_taken_as_resolved": "26%"}, "mean bond length": {"bar": "missed, with an error in a change of 2.7% among films, against a bar of 2% and 22% for predicting no change", "least_change_taken_as_resolved": "4%"}, "mean coordination number": {"bar": "missed, with an error in a change of 13% (15% among films), against a bar of 10% and 69% for predicting no change", "least_change_taken_as_resolved": "17%"}}}, "atoms_in_the_cell": {"Al": 30, "O": 65, "P": 8}, "density_g_per_cm3": 2.77, "youngs_modulus_gpa": 102.93, "mean_coordination": 4.184, "mean_bond_length_angstrom": 1.736, "formation_energy_ev_per_atom": -3.01, "static_dielectric_constant": 6.711, "refractive_index": 1.588, "tauc_gap_ev": 6.023, "bulk_modulus_gpa": 71.872, "shear_modulus_gpa": 40.803, "electronic_dielectric_constant": 2.49, "hse06_gap_between_levels_at_gamma_ev": 5.483, "failures": [], "structure_from_the_learned_potential": {"cubic_cell_side_angstrom": 10.817, "positions_angstrom": {"Al": [[1.574, 8.126, 8.732], [9.78, 7.51, 10.097], [10.543, 10.231, 3.58], [10.385, 1.445, 9.745], [9.076, 1.556, 3.708], [6.313, 6.678, 4.248], [0.748, 9.678, 0.524], [3.363, 2.698, 6.332], [4.927, 9.473, 4.48], [9.521, 7.263, 4.324], [3.554, 0.202, 10.458], [4.809, 2.719, 1.053], [5.094, 5.122, 6.691], [8.093, 3.282, 1.158], [2.452, 3.506, 3.335], [10.163, 3.916, 6.337], [7.034, 7.393, 7.182], [3.998, 5.34, 0.02], [2.646, 9.36, 2.318], [2.099, 9.06, 5.726], [1.037, 3.948, 0.633], [0.994, 1.291, 5.242], [6.169, 3.497, 9.344], [2.511, 3.005, 9.59], [8.155, 4.597, 3.71], [8.272, 9.831, 8.265], [8.904, 0.529, 0.915], [7.793, 9.635, 5.017], [5.277, 3.56, 3.995], [8.937, 1.352, 6.713]], "O": [[9.021, 4.052, 5.104], [2.918, 3.097, 7.953], [1.606, 7.35, 5.616], [6.635, 10.353, 8.628], [3.263, 8.108, 8.974], [1.346, 3.177, 2.1], [0.745, 2.805, 10.087], [2.468, 4.558, 10.517], [6.269, 2.211, 4.518], [4.01, 10.0, 3.092], [6.508, 2.604, 1.319], [9.445, 7.358, 1.015], [10.023, 6.865, 5.968], [4.131, 3.096, 2.702], [4.698, 1.509, 6.364], [4.358, 4.029, 5.482], [7.185, 1.691, 6.786], [8.701, 5.048, 1.773], [7.747, 4.26, 9.847], [2.227, 2.587, 4.874], [6.484, 8.539, 4.3], [1.563, 9.486, 7.515], [0.96, 0.655, 8.868], [4.557, 6.896, 3.833], [10.513, 2.155, 6.356], [0.608, 8.324, 10.178], [2.549, 7.609, 2.544], [8.066, 6.43, 4.003], [5.014, 3.967, 10.604], [0.797, 9.573, 2.294], [0.783, 6.843, 7.906], [4.819, 6.505, 9.885], [2.509, 9.976, 0.574], [9.357, 8.985, 4.223], [8.99, 0.16, 2.58], [8.507, 2.959, 2.887], [2.618, 5.288, 3.54], [3.928, 6.187, 7.543], [9.68, 5.822, 9.609], [4.096, 5.898, 1.634], [1.031, 10.198, 4.915], [10.449, 6.402, 3.091], [6.364, 4.843, 3.642], [0.207, 5.442, 0.906], [8.708, 0.475, 5.167], [5.645, 7.962, 8.108], [9.219, 0.59, 8.291], [10.802, 1.253, 3.804], [5.189, 10.581, 10.693], [7.572, 10.746, 0.036], [2.153, 0.901, 6.646], [3.773, 9.164, 5.708], [7.829, 6.075, 8.035], [8.852, 8.559, 9.194], [3.46, 1.923, 0.003], [9.329, 4.024, 7.922], [6.19, 6.361, 6.002], [5.825, 4.095, 7.821], [9.142, 2.17, 0.222], [3.313, 0.051, 8.712], [6.248, 1.759, 9.595], [0.775, 4.981, 6.26], [7.901, 8.921, 6.701], [6.18, 10.696, 5.267], [10.383, 0.031, 0.087]], "P": [[2.016, 0.141, 7.946], [9.903, 6.064, 1.705], [3.436, 6.415, 2.915], [4.432, 7.195, 8.582], [0.624, 6.496, 6.416], [6.41, 0.279, 9.929], [6.078, 1.359, 5.782], [8.628, 5.061, 8.822]]}}, "structure_relaxed_by_dft": {"cubic_cell_side_angstrom": 10.793, "positions_angstrom": {"Al": [[1.575, 8.102, 8.717], [9.764, 7.485, 10.079], [10.516, 10.218, 3.572], [10.366, 1.441, 9.717], [9.061, 1.574, 3.704], [6.299, 6.664, 4.232], [0.744, 9.647, 0.529], [3.344, 2.687, 6.317], [4.92, 9.456, 4.476], [9.501, 7.252, 4.33], [3.546, 0.188, 10.432], [4.785, 2.711, 1.046], [5.084, 5.103, 6.671], [8.073, 3.292, 1.128], [2.426, 3.496, 3.322], [10.147, 3.896, 6.32], [7.026, 7.377, 7.161], [3.99, 5.338, 0.02], [2.643, 9.342, 2.311], [2.096, 9.035, 5.71], [1.019, 3.956, 0.618], [0.992, 1.28, 5.238], [6.142, 3.47, 9.316], [2.508, 3.008, 9.568], [8.137, 4.578, 3.689], [8.265, 9.806, 8.246], [8.89, 0.539, 0.918], [7.775, 9.623, 5.002], [5.257, 3.555, 3.976], [8.913, 1.363, 6.703]], "O": [[9.004, 3.996, 5.077], [2.907, 3.101, 7.932], [1.599, 7.331, 5.595], [6.627, 10.314, 8.612], [3.263, 8.087, 8.954], [1.309, 3.188, 2.091], [0.739, 2.808, 10.051], [2.456, 4.56, 10.495], [6.244, 2.209, 4.51], [4.0, 9.996, 3.095], [6.486, 2.609, 1.291], [9.417, 7.359, 1.021], [9.999, 6.847, 5.971], [4.106, 3.085, 2.691], [4.678, 1.505, 6.35], [4.344, 4.017, 5.463], [7.161, 1.689, 6.777], [8.7, 5.046, 1.774], [7.719, 4.241, 9.83], [2.218, 2.577, 4.858], [6.471, 8.521, 4.285], [1.561, 9.459, 7.497], [0.97, 0.637, 8.861], [4.544, 6.873, 3.834], [10.501, 2.14, 6.359], [0.612, 8.289, 10.166], [2.543, 7.596, 2.555], [8.054, 6.407, 4.008], [4.977, 3.948, 10.559], [0.799, 9.557, 2.295], [0.8, 6.812, 7.889], [4.826, 6.495, 9.865], [2.506, 9.929, 0.564], [9.336, 8.971, 4.222], [8.975, 0.165, 2.582], [8.471, 2.951, 2.856], [2.607, 5.273, 3.534], [3.929, 6.169, 7.528], [9.653, 5.795, 9.599], [4.084, 5.888, 1.634], [1.019, 10.174, 4.916], [10.432, 6.406, 3.095], [6.345, 4.835, 3.619], [0.219, 5.465, 0.905], [8.684, 0.491, 5.158], [5.64, 7.947, 8.083], [9.199, 0.595, 8.277], [10.782, 1.261, 3.8], [5.18, 10.544, 10.67], [7.56, 10.73, 0.039], [2.15, 0.905, 6.638], [3.77, 9.139, 5.704], [7.8, 6.066, 8.036], [8.844, 8.529, 9.163], [3.441, 1.911, 0.001], [9.294, 4.02, 7.895], [6.182, 6.34, 5.986], [5.824, 4.076, 7.791], [9.126, 2.171, 0.208], [3.32, 0.043, 8.686], [6.227, 1.739, 9.562], [0.775, 4.964, 6.228], [7.888, 8.903, 6.682], [6.166, 10.674, 5.258], [10.36, 0.028, 0.088]], "P": [[2.02, 0.135, 7.929], [9.889, 6.071, 1.71], [3.426, 6.4, 2.914], [4.432, 7.179, 8.564], [0.628, 6.476, 6.402], [6.398, 0.267, 9.908], [6.058, 1.357, 5.773], [8.599, 5.046, 8.807]]}}, "run_times": ["melt and quench on the learned potential PET-MAD-S 1.6 (with VASP's single points, to correct its pressure), 6 runs (103 atoms): 6,043 to 7,873 s each on 4 vCPUs (AMD EPYC).", "r²SCAN+rVV10 relaxation in VASP, 6 runs (103 atoms): 193 to 383 s each on 16 vCPUs (AMD EPYC, Intel Xeon).", "r²SCAN response to a field in VASP, 4 runs (103 atoms): 509 to 1,897 s each on 16 vCPUs (AMD EPYC).", "r²SCAN response to a field in VASP (again, by damped steps, as the Born charges had missed their sum rule) (103 atoms): 1,474 s on 16 vCPUs (AMD EPYC).", "r²SCAN+rVV10 force constants in VASP, 4 runs (103 atoms): 351 to 609 s each on 16 vCPUs (AMD EPYC, Intel Xeon).", "r²SCAN+rVV10 elastic constants in VASP, 6 runs (103 atoms): 583 to 1,097 s each on 16 vCPUs (AMD EPYC, Intel Xeon).", "HSE06 levels in VASP, 4 runs (103 atoms): 101 to 181 s each on 16 vCPUs (AMD EPYC).", "r²SCAN optical spectrum in VASP, 4 runs (103 atoms): 392 to 612 s each on 16 vCPUs (AMD EPYC)."]}